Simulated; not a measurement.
{"formula": "Zr6AuBi", "space_group": "I4/mmm", "property": "Bader charges", "method": {"name": "r²SCAN, with Bader's analysis of the density", "program": "our DFT code", "known_error": "In our tests on over 100 crystals, our DFT code's and VASP's mean charges of an element differed by 0.01 e in the median, and by about 0.3 e at most, in perchlorates, where our DFT code's match a calculation with all the electrons."}, "notes": ["Sites are numbered by element in the order of the structure's list, and are given only where an element's atoms differ by 0.05 e or more.", "A Bader charge is not an oxidation state: in a salt it's usually smaller, and in an alloy it also counts how the atoms share the space.", "Our own script averages the atoms' charges, and gives any maximum of the density on a bond between two like atoms of a non-metal or metalloid to those atoms.", "Electrons between the atoms, as in an electride, count as an atom's unless the density has a maximum there.", "The values leave out spin–orbit coupling.", "The remaining notes are on the crystal's structure and ground state.", "r²SCAN can give a metal moments that are too large, or that the real one lacks, and can choose the wrong order."], "caution": "The crystal's structure or ground state is in some doubt; see the notes after the results.", "structure": {"cell": {"a": 5.227, "c": 13.154}, "sites": [["Zr", "4e", 0, 0, 0.244], ["Zr", "8g", 0, 0.5, 0.1228], ["Au", "2a", 0, 0, 0], ["Bi", "2b", 0, 0, 0.5]], "relaxed_in": "r²SCAN", "starting_structure": "a calculated one from the Alexandria database"}, "values": {"mean_charges_e": {"Zr": 0.51, "Au": -1.74, "Bi": -1.32}, "charges_of_unlike_sites_e": {"Zr1": 0.33, "Zr2": 0.6}, "mean_basin_volumes_Å3": {"Zr": 20.3, "Au": 27.8, "Bi": 30.0}}, "ground_state": {"method": "r²SCAN", "program": "our DFT code", "energy_above_hull_meV_per_atom": 115, "magnetic_order": "antiferromagnetic"}, "notes_on_the_results": {"notes": ["The remaining notes are on the crystal's structure and ground state.", "Another structure of this formula, one from Alexandria in space group Pm-3, lies 96 meV per atom below the crystal."]}, "run_times": {"this_property": ["Our DFT code, r²SCAN single point with Bader charges, 2 runs (16 atoms, 256 k-points, spin-polarised): 35 to 41 s each on 16 vCPUs (AMD EPYC)."]}}